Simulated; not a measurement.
{"formula": "CsTi3Bi5", "space_group": "P6/mmm", "property": "relaxed structure and ground state", "method": {"name": "r²SCAN", "program": "dft", "spin_orbit_shift_from": {"band gap": "r²SCAN+SOC", "formation energy": "r²SCAN+SOC"}, "in_general": "The crystal is relaxed with density functional theory in a plane-wave PAW code, using r²SCAN, a meta-GGA functional, with spin. DFT starts from a learned potential's guess (PET-MAD or PET-OMat) where that lies near the starting structure, and from the starting structure too where the guess goes far. A few collinear magnetic orders are tried wherever a moment survives, and the relaxation keeps the starting symmetry unless such an order lowers it. All this is at 0 K, for perfectly ordered crystals, without zero-point energy, spin–orbit coupling, a Hubbard U or long-range dispersion forces."}, "values": {"volume_Å3_per_atom": 31.6, "density_g_per_cm3": 7.72, "formation_energy_eV_per_atom": -0.387, "cohesive_energy_eV_per_atom": 3.29, "band_gap_eV": 0.0, "formation_energy_with_spin_orbit_eV_per_atom": -0.365, "band_gap_with_spin_orbit_eV": 0.0, "magnetic_order": "none"}, "structure": {"cell": {"a": 5.802, "c": 9.753}, "sites": [["Cs", "1a", 0, 0, 0], ["Ti", "3g", 0.5, 0, 0.5], ["Bi", "1b", 0, 0, 0.5], ["Bi", "4h", "1/3", "2/3", 0.2507]], "relaxed_in": "r²SCAN", "starting_structure": "a calculated one from the Open Quantum Materials Database", "before_relaxation": {"space_group": "P6/mmm", "cell": {"a": 5.799, "c": 9.372}, "sites": [["Cs", "1a", 0, 0, 0], ["Ti", "3g", 0.5, 0, 0.5], ["Bi", "1b", 0, 0, 0.5], ["Bi", "4h", "1/3", "2/3", 0.2387]]}}, "notes_on_the_results": {"notes": ["Relaxed CsTi₃Bi₅: space group P6/mmm, 9 atoms in the primitive cell, 31.60 Å³ per atom, 7.72 g/cm³", "Neighbours: Cs has 12 Bi at 4.15 Å [2 more Bi at 4.88 Å]. Ti has 4 Ti at 2.90 Å and 6 Bi (2 at 2.90 and 4 at 2.95 Å). Bi1 has 6 Ti at 2.90 Å. Bi2 has 3 Ti at 2.95 Å, 3 Bi at 3.35 Å and 3 Cs at 4.15 Å [3 more Bi at 4.14 Å].", "Formation energy: −0.387 eV per atom, from bcc Cs (space group Im-3m), ω-Ti (space group P6/mmm, lower in r²SCAN than its usual form) and rhombohedral Bi (space group R-3m).", "Magnetism: no moments. No lower state came from starting with parallel or opposed spins.", "Band gap (r²SCAN): none, so it is a metal. The density of states at the Fermi level, averaged over about 0.1 eV, is 0.53 per eV per atom.", "In r²SCAN it is a metal with spin–orbit coupling and without it. The coupling raises the density of states at the Fermi level by 0.08 per eV per atom, to 0.61.", "In r²SCAN the coupling raises the formation energy by 0.022 eV per atom, to −0.365."]}, "run_times": {"this_calculation": ["The learned potential PET-MAD, first guess at the structure, which DFT may not use (9 atoms): 19 s on 4 vCPUs (AMD EPYC).", "r²SCAN single point, 8 runs: from 8 s (9 atoms, 144 k-points, light settings) to 24 s (18 atoms, 72 k-points, spin-polarised, light settings) on 4 vCPUs (AMD EPYC), summing to 2.0 min.", "r²SCAN single point, 2 runs (18 atoms, 72 k-points, spin-polarised, light settings): 15 to 20 s each on 16 vCPUs (AMD EPYC).", "r²SCAN relaxation (9 atoms, 196 k-points, 5 steps): 8 s on 16 vCPUs (AMD EPYC).", "r²SCAN single point with band energies (9 atoms, 196 k-points, bands at 90 k-points): 14 s on 16 vCPUs (Intel Xeon).", "r²SCAN single point with density of states (9 atoms, 75 k-points, 600-point k-mesh for the density of states): 10 s on 4 vCPUs (AMD EPYC).", "r²SCAN+SOC single point with density of states (9 atoms, 75 k-points, 600-point k-mesh for the density of states): 10 s on 16 vCPUs (AMD EPYC).", "Together these used 28 vCPU-minutes."]}}